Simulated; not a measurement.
{"formula": "RbLiMoO4", "space_group": "Cc", "property": "point defect", "of": {"defect": "interstitial Li"}, "method": {"name": "r²SCAN supercell at one k-point, searched from several starting structures in PBEsol, corrected for its size, and set against HSE06's band edges", "program": "VASP 6.6.1, with our DFT code for the band edges and the permittivity, and pydefect 0.10.1 for the correction"}, "notes": ["Charges from +1 to −1 were calculated, in a supercell of 56 atoms whose images lie 11.2 Å apart. There, at one mean-value k-point, away from Γ, VASP relaxed eight defect structures with PBEsol, and then, with r²SCAN, the best at each charge that the defect held. A relaxation stops, often at its first step in the second functional, once it is predicted to gain under 4 meV more in the first or 8 meV in the second, and that gain is counted. One that runs out of steps may have up to 50 meV left. The size correction (after Kumagai and Oba) uses a static permittivity of 4.9 to 5.7 by axis.", "Each charge's spin was chosen at a k-point that splits degenerate levels, and in PBEsol unless another came close there, so a higher one may be the true one. Only its likeliest places were calculated, so a lower one may have been missed. Only the nearest neighbours are listed, so longer bonds may be left out.", "The remaining notes are on the crystal's structure and ground state.", "In a wide-gap oxide of Ti, V, Nb, Ta, Mo or W, the gap in r²SCAN is typically 0 to 15% below the measured edge of absorption, by our tests."], "caution": "Some of these results are doubtful; see the notes after them.", "structure": {"cell": {"a": 9.717, "b": 5.668, "c": 10.034, "beta": 111.07}, "sites": [["Rb", "4a", 0, 0.2187, 0], ["Li", "4a", 0.1194, 0.2407, 0.3708], ["Mo", "4a", 0.2444, 0.2499, 0.7468], ["O", "4a", 0.1152, 0.0594, 0.7783], ["O", "4a", 0.2022, 0.4546, 0.2739], ["O", "4a", 0.236, 0.2118, 0.5693], ["O", "4a", 0.4243, 0.1851, 0.8661]], "relaxed_in": "r²SCAN", "starting_structure": "a calculated one from the Materials Project"}, "values": {"stable_charges": null, "transition_levels": null, "formation_energy_with_fermi_level_at_valence_band_top_eV": null, "formation_energy_with_fermi_level_in_mid_gap_eV": null}, "ground_state": {"method": "r²SCAN", "program": "our DFT code", "energy_above_hull_meV_per_atom": 0, "magnetic_order": "none"}, "notes_on_the_results": {"notes": ["The band edges are HSE06's, by our DFT code, 6.1 eV apart. Aligned by the mean electrostatic potential, HSE06's valence-band top lies 0.71 eV below r²SCAN's, and its conduction-band bottom 0.38 eV above r²SCAN's, whose gap is 5.04 eV with the supercell's settings. Unless it is said below, a deep level stays put while those edges move, so its depth changes by that edge's shift.", "The defect's levels aren't settled, since at a charge of +1 the whole cell rearranged. Started from the same rearrangement, the perfect supercell gains nothing that matters in PBEsol, so the rearrangement is the defect's own, and reaches too far for this cell.", "The study goes on without counting those runs of the defect, so none of the numbers below is settled. As the Fermi level rises through the gap, the defect's charge goes from +1 to 0, then −1. (+1/0) lies 5.21 eV above the valence-band top and 0.93 eV below the conduction-band bottom. (0/−1) lies 5.62 eV above the valence-band top and 0.52 eV below the conduction-band bottom.", "At a charge of +1, it has 3 O at 2.00 to 2.13 Å, and 3 O atoms have moved 0.6 to 0.7 Å off their sites. At a charge of 0, with one unpaired electron and 81% of the atoms' spin on three Mo, it has 3 O at 1.99 to 2.09 Å, and 2 O atoms have moved 0.7 to 0.8 Å off their sites. At a charge of −1, with two unpaired electrons and 78% of the atoms' spin on two Mo, it has 2 O at 1.96 Å, and one O atom has moved 0.8 Å towards it.", "Formation energy, not settled: −0.17 eV with the Fermi level in mid-gap (−3.24 eV at the valence-band top and 1.45 eV at the conduction-band bottom), under the conditions of growth that favour the defect most, with a chemical potential, counted from the element at 0 K, of −1.67 eV for Li, in equilibrium with solid Rb₂MoO₄ from the Materials Project, solid Li₄MoO₅ and solid Li₅Mo₃O₈ from our own calculations. Under the conditions that favour it least, it costs 1.65 eV more. Where the energy is below zero, the defect would form until it had moved the Fermi level.", "At a charge of 0 the defect can capture a hole from the valence-band top, which frees 5.21 eV. Its luminescence isn't settled, since its levels aren't, so these numbers are only for information. The atoms then move, by 2.0 amu^½ Å in mass-weighted distance, and give 0.53 eV to phonons, so the emission peaks at 4.68 eV. Of that relaxation, 0.35 eV is the correction for the cell's size, mostly for the ions' polarisation beyond it. The motion and its forces are only those within the cell. By the forces that set off that motion, the phonons' mean energy is 84 meV, and so the Huang–Rhys factor is 6.3. That makes the band 0.50 eV wide at half its height in the cold, and 0.51 eV at 300 K. The two states' parabolas cross 10.4 eV up, which is the classical barrier to capture without light. Any error in HSE06's gap passes into these energies.", "At a charge of +1 at least one starting structure didn't settle, or rearranged the whole cell, and is left out. At a charge of −1 the defect has more electrons than its kind usually holds. The extra electrons may be trapped on the host's atoms beside it, and no run shows whether they would be lower if trapped far away.", "These further numbers aren't settled. Another state at a charge of +1 isn't counted, since the whole cell rearranged. If it is counted, then by r²SCAN's own states, at +1, 0 and −1, (+1/0) lies 0.72 eV below the conduction-band bottom. The formation energy in mid-gap is then −0.38 eV, under the conditions of growth that favour the defect most."], "on_the_method": {"known_error": "This sort of defect wasn't checked systematically, but donors' levels deeper than 0.1 eV were 0.4 eV from measured ones on average, and anion vacancies' 0.6 eV; formation energies were 0.5 eV off for Schottky and Frenkel pairs, nearly all in halides, and a like calculation of neutral oxygen vacancies was 0.8 eV off."}}, "run_times": {"this_property": ["Our DFT code, r²SCAN single point (14 atoms, 32 k-points): 12 s on 4 vCPUs (Intel Xeon).", "Our DFT code, HSE06 single point with band energies (14 atoms, 24 k-points, bands at 2 k-points): 59 s on 16 vCPUs (Intel Xeon).", "Our DFT code, r²SCAN single point with band energies (14 atoms, 75 k-points, bands at 4 k-points): 20 s on 4 vCPUs (Intel Xeon).", "Our DFT code, r²SCAN DFPT Γ-point phonons, permittivity and Born charges with their ground state (14 atoms, 32 k-points, further k-points of its own for the field's response): 32 s on 16 vCPUs (AMD EPYC).", "pydefect, finite-size charge corrections, 11 runs: 2 to 4 s each on 4 vCPUs (AMD EPYC), summing to 26 s.", "Its runs, timed or not, include those on the perfect crystal, and any on an element, but not those behind its hull of competing phases."]}}